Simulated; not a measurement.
{"formula": "NiNb2O6", "space_group": "Pbcn", "property": "band gap and magnetic moments under pressure", "method": {"name": "r²SCAN+U (U = 2.4 eV on Ni), from cells of slightly less and more volume with the shape and atoms relaxed, at 0 K", "program": "dft", "known_error": "In our tests of r²SCAN on nine mostly stiff crystals without moments, the gap's dE/d ln V was on average 1.0 eV from the measured one and its dE/dP 7 meV per GPa, though a soft crystal's error per GPa can be many times that, and those tests say nothing of a magnet's slopes."}, "notes": ["The remaining notes are on the crystal's structure and ground state.", "In our tests on oxides of divalent Mn or Ni, the gap in r²SCAN with a U was mostly too narrow, by up to 1.8 eV.", "r²SCAN+U can choose the wrong magnetic order, or give one to a crystal that really has none."], "caution": "Some of these results are doubtful; see the notes after them.", "values": {"gap_slope_with_pressure_meV_per_GPa": -18.7, "gap_slope_with_log_volume_eV": 3.11, "least_direct_gap_slope_with_log_volume_eV": null, "log_moment_slope_with_log_volume": -0.03, "hydrostatic_bulk_modulus_GPa": 166}, "structure": {"cell": {"a": 14.083, "b": 5.701, "c": 5.021}, "sites": [["Ni", "4c", 0, 0.1545, 0.25], ["Nb", "8d", 0.1588, 0.3174, 0.7456], ["O", "8d", 0.0787, 0.1156, 0.9108], ["O", "8d", 0.0945, 0.3929, 0.4213], ["O", "8d", 0.2442, 0.3763, 0.0751]], "relaxed_in": "r²SCAN+U (U = 2.4 eV on Ni)", "starting_structure": "a measured one from the Crystallography Open Database"}, "ground_state": {"method": "r²SCAN+U", "program": "dft", "energy_above_hull_meV_per_atom": 0, "band_gap_eV": 3.16, "magnetic_order": "ferromagnetic", "kind_of_order_is_decided_in_this_method": false}, "notes_on_the_results": {"notes": ["With 2% less and more volume (steps of 0.02 in ln V), and the shape and atoms relaxed, in the same magnetic order, the pressure changes by +3.48 and −3.16 GPa, which is a bulk modulus of 166 GPa. Each 1% of volume changes a by 0.31%, b by 0.41% and c by 0.28%.", "The r²SCAN+U gap changes by −67 meV when squeezed and by +58 meV when stretched, so dE/d ln V is 3.11 eV and dE/dP is −18.7 meV per GPa.", "The least direct gap changes by −29 meV when squeezed and by +4 meV when stretched. Those make no single slope. The squeezed side alone gives a dE/d ln V of 1.45 eV and the stretched side 0.20, and neither counts as a result.", "The integral of the spin density's size, which is 0.23 μB per atom, changes by +0.05% when squeezed and by −0.05% when stretched, so d ln m/d ln V is −0.03. The net moment doesn't change.", "The remaining notes are on the crystal's structure and ground state.", "The magnetic order is undecided, since the lowest states are too close to rank with confidence.", "The gap depends on the order: in r²SCAN+U and on the same k-points, another state, with opposed spins and no net moment, has a gap that is 0.15 eV wider."]}, "run_times": {"this_property": ["r²SCAN+U relaxation in a fixed cell, 6 runs (36 atoms, 100 k-points, spin-polarised): from 1.8 min (4 steps) to 5.4 min (6 steps) on 16 vCPUs, summing to 19 min.", "r²SCAN+U single point with band energies, 3 runs (36 atoms, 100 k-points, spin-polarised): from 55 s (bands at 59 k-points) to 86 s (bands at 41 k-points) on 16 vCPUs (AMD EPYC), summing to 3.3 min.", "Together these used 6.0 vCPU-hours."]}}